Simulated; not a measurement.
{"material": "amorphous InGaZnO₄", "defect": "Re in place of Ga", "method": "These results are calculated by density functional theory, in the hybrid HSE06 unless a key names another functional. The film is modelled by 6 periodic cells, with no surface, which were chosen from 8 for a low energy and a wide gap. First the learned potential PET-MAD-S 1.6 quenched them from the melt at about 60 K/ps, with springs to keep hot anions from pairing. r²SCAN then aged each by keeping whichever of over 100 local disturbances lowered it, and r²SCAN+rVV10 relaxed it to zero stress. Plain r²SCAN then relaxed its atoms once more. Each site is a random Ga atom of a cell. The film only relaxes about the defect, and isn't melted or annealed with it, so an impurity that was there during growth may be bonded otherwise. Our plane-wave PAW DFT code relaxed each charge at fixed volume and spin, first in r²SCAN (500 eV) from distorted starts and from the neighbouring charges' structures, and then in HSE06 (450 eV) from the best of those, at the k-point (¼, ¼, ¼), with Γ too for the band edges. Spin–orbit coupling and zero-point motion are left out. Charged cells have Kumagai and Oba's correction, and vertical levels that of Gake et al., both in our own code, with the film's dielectric constants from perturbation theory in r²SCAN, at Γ in one to three of its cells.", "known_error": "In our tests, mostly on vacancies, H and main-group guests in oxides and nitrides, a site's thermodynamic level in HSE06 moved by 0.05 eV in VASP at the same structures (root mean square), by 0.2 in a cell four times as large, and by 0.2 with 60% more starts, which moved a mean of six sites by 0.1. Most hardly moved, and a few by 1 eV or more. Those starts moved HSE06's vertical levels by 0.4 eV, and formation energies in both HSE06 and r²SCAN by 0.2, apart from two sites in Si₃N₄. Where we compared them, HSE06's gaps of such cells lay from about 1.5 eV under measured ones (SiO₂ and AlN) to about 1 over (Nb₂O₅), so whether a level near an edge is in a real film's gap isn't settled.", "check_against_measurements": "In HSE06, eleven vertical levels in amorphous oxides were 0.9 eV from measured absorption, photoemission and detrapping energies (root mean square), which misses our bar of 0.6, though an absorption also has the attraction that these leave out. The error in a change was 1.2 eV, against 2.1 for predicting none. HSE06's thermodynamic levels in two silicate glasses failed against redox potentials in melts: under 80% of pairs were in order, and changes were worse than predicting none. A melt compensates each charge and these cells don't, and the errors follow the defect's charge, by about 1 eV for each unit.", "definitions": "A level is the Fermi level at which two relaxed charges are equal in energy, whatever barrier lies between them. A vertical level keeps the atoms of its first charge, and has no attraction between electron and hole. Each method's edges are its own highest filled and lowest empty levels of the same cell with nothing added. They can be tail states, and they and the film's own traps can lie on the miscoordinated atoms that a fast quench leaves. U is the level at which a charge gains an electron less that at which it loses one. It is given only at sites where every carrier is on or beside the defect, and the spin on the Re changes in both steps with no bond between anions made or broken, so its mean needn't be the difference of the mean levels. A carrier counts as spread if under about half of it lies in a sphere of 15 atoms' volume. So small a cell can't hold a shallow, hydrogen-like state. A state with no unpaired electron is spin-restricted. Each method has its own state of each charge, which is the lowest that it found, except that one with a spread carrier has to be 0.7 eV lower to count, and one with a carrier trapped elsewhere 0.5 eV. Charges that weren't tried can be lower, as the film itself can trap further carriers. A bond is any contact within 0.45 Å of the covalent radii's sum that no third atom bridges at over 80°. Formation energies have the Fermi level at the method's own valence edge, and exchange atoms with hcp Re and α-Ga. They leave out what the glass itself gained, where undoing the defect shows a gain. If the Re held all the change, its formal valence would be the charge plus 3. An atom's spin or share is that in its Voronoi cell.", "charges_tried": ["+3", "+2", "+1", "0", "−1"], "charges_left_out_as_too_large_for_the_cell": ["+4"], "site": "5 of 6", "place_angstrom": [1.38, 1.58, 4.5], "bonds_of_the_Ga_that_was_there_in_r2scan": "O at 1.88, O at 1.92, O at 1.92, O at 1.99, O at 2.12 Å", "the_host_cells_atoms_by_number_of_bonds_in_r2scan": {"Ga": {"4": 8, "5": 6, "6": 1}, "In": {"5": 9, "6": 6}, "O": {"3": 26, "4": 33, "5": 1}, "Zn": {"4": 9, "5": 6}}, "structure_before_relaxing_made_from_the_r2scan_host": {"lattice_angstrom": [[10.6, -0.059, 0.395], [-0.066, 11.175, 0.141], [0.393, 0.138, 10.858]], "positions_angstrom": {"Ga1": [7.53, 7.0, 7.79], "Ga2": [9.62, 3.79, 11.62], "Ga3": [6.83, 8.03, 1.94], "Ga4": [9.24, 5.79, 5.77], "Ga5": [1.79, 3.6, 10.09], "Ga6": [7.7, 9.01, 9.91], "Ga7": [8.9, 9.95, 2.84], "Ga8": [10.63, 9.94, 10.48], "Ga9": [6.16, 10.02, 4.34], "Ga10": [10.18, 0.3, 7.82], "Ga11": [4.55, 5.73, 8.02], "Ga12": [0.6, 0.94, 1.08], "Ga13": [3.79, 7.86, 2.95], "Ga14": [2.96, 10.73, 3.1], "In15": [4.74, 8.88, 8.29], "In16": [4.04, 1.18, 6.01], "In17": [5.61, 6.95, 5.17], "In18": [6.97, 5.19, 2.85], "In19": [2.23, 6.42, 6.03], "In20": [8.05, 1.34, 9.71], "In21": [6.56, 4.03, 5.97], "In22": [4.73, 2.64, 8.94], "In23": [10.04, 5.07, 8.82], "In24": [2.7, 0.05, 8.93], "In25": [8.59, 1.82, 3.44], "In26": [10.65, 8.45, 7.77], "In27": [0.81, 7.82, 3.64], "In28": [9.82, 7.12, 0.9], "In29": [0.23, 4.5, 3.02], "O30": [0.6, 2.84, 11.37], "O31": [8.21, 6.08, 9.19], "O32": [2.21, 4.14, 2.46], "O33": [0.51, 6.43, 2.05], "O34": [2.48, 11.25, 4.87], "O35": [0.88, 3.6, 8.49], "O36": [1.32, 8.24, 10.39], "O37": [10.33, 5.34, 10.89], "O38": [8.12, 6.76, 2.06], "O39": [5.58, 7.15, 3.04], "O40": [2.74, 2.77, 5.14], "O41": [0.54, 1.57, 6.31], "O42": [2.83, 6.67, 3.99], "O43": [5.39, 4.55, 9.18], "O44": [3.86, 10.44, 7.25], "O45": [8.47, 1.33, 7.61], "O46": [1.84, 1.09, 2.49], "O47": [6.68, 8.7, 5.5], "O48": [3.15, 2.37, 10.46], "O49": [8.86, 3.96, 2.55], "O50": [7.97, 11.05, 4.67], "O51": [1.2, -0.35, -0.07], "O52": [6.78, 8.56, 8.34], "O53": [3.13, 1.77, 7.86], "O54": [9.65, 8.81, 4.06], "O55": [5.58, 0.54, 4.77], "O56": [8.51, 3.34, 10.25], "O57": [6.19, 5.92, 7.02], "O58": [2.16, 9.14, 2.52], "O59": [5.65, 2.38, 6.96], "O60": [4.06, 10.01, 10.06], "O61": [4.07, 7.58, 6.56], "O62": [4.29, 9.35, 4.07], "O63": [10.51, 2.56, 4.36], "O64": [3.48, 7.29, 1.2], "O65": [7.12, 10.67, 10.28], "O66": [7.86, 2.65, 5.19], "O67": [10.95, 5.73, 5.14], "O68": [5.98, 4.92, 0.96], "O69": [9.68, 0.44, 2.34], "O70": [9.35, 9.18, 1.2], "O71": [4.34, 11.2, 1.99], "O72": [1.4, 8.38, 5.66], "O73": [4.21, 7.08, 9.25], "O74": [0.95, 6.62, 7.83], "O75": [9.0, 7.33, 6.73], "O76": [7.11, 1.85, 1.99], "O77": [5.32, 4.84, 4.45], "O78": [6.61, 8.07, 11.09], "O79": [1.01, 10.21, 8.31], "O80": [9.51, 10.02, 7.08], "O81": [9.87, 11.61, 9.85], "O82": [7.02, 9.69, 2.68], "O83": [9.47, 8.56, 9.65], "O84": [2.6, 5.19, 10.42], "O85": [4.55, 2.83, 2.53], "O86": [6.02, 1.85, 10.33], "O87": [9.13, 4.42, 7.02], "O88": [7.72, 5.6, 4.8], "O89": [3.25, 4.88, 7.04], "Zn90": [2.38, 8.95, 0.52], "Zn91": [7.26, 0.97, 6.08], "Zn92": [7.14, 4.77, 10.0], "Zn93": [3.66, 4.05, 3.83], "Zn94": [3.07, 9.4, 5.75], "Zn95": [8.57, 9.28, 5.63], "Zn96": [1.99, 3.18, 6.99], "Zn97": [5.28, 6.62, 10.97], "Zn98": [5.12, -0.26, 0.12], "Zn99": [5.55, 1.21, 2.92], "Zn100": [2.28, 5.76, 1.36], "Zn101": [5.82, 2.95, 1.01], "Zn102": [2.97, 2.49, 1.53], "Zn103": [9.54, 2.65, 6.36], "Zn104": [2.14, 6.77, 9.43], "Re105": [1.38, 1.58, 4.5]}}, "gap_in_hse06_ev": 2.5, "gap_in_r2scan_ev": 1.34, "levels": [{"charges": "+3/+2", "above_valence_edge_in_hse06_ev": 1.52, "below_conduction_edge_in_hse06_ev": 0.99, "above_valence_edge_in_r2scan_ev": 0.78}, {"charges": "+2/+1", "above_valence_edge_in_hse06_ev": 1.86, "below_conduction_edge_in_hse06_ev": 0.65, "above_valence_edge_in_r2scan_ev": 1.14}, {"charges": "+1/0", "above_valence_edge_in_hse06_ev": 2.88, "below_conduction_edge_in_hse06_ev": -0.38, "above_valence_edge_in_r2scan_ev": 2.08, "notes_on_hse06": ["Here it lies above the conduction edge, so charge 0 is at best metastable."]}, {"charges": "0/−1", "above_valence_edge_in_hse06_ev": null, "below_conduction_edge_in_hse06_ev": null, "notes_on_hse06": ["Here there is no value, as a carrier is spread over the cell at charge −1."]}], "vertical_levels": [{"from_charge": "+3", "to_charge": "+2", "above_valence_edge_in_hse06_ev": 2.63, "below_conduction_edge_in_hse06_ev": -0.13, "notes_on_hse06": ["Here it lies within the conduction band."]}, {"from_charge": "+2", "to_charge": "+3", "above_valence_edge_in_hse06_ev": 0.04, "below_conduction_edge_in_hse06_ev": 2.47}, {"from_charge": "+1", "to_charge": "+2", "above_valence_edge_in_hse06_ev": 0.28, "below_conduction_edge_in_hse06_ev": 2.23}, {"from_charge": "0", "to_charge": "+1", "above_valence_edge_in_hse06_ev": 1.3, "below_conduction_edge_in_hse06_ev": 1.2}], "u_by_charge_in_hse06_ev": {"+2": 0.34, "+1": 1.03}, "states_in_hse06": [{"charge": "+3", "unpaired_electrons": 1, "carriers": "on or beside the defect", "lowest_of_the_charges_tried_at_fermi_levels": "below 1.52 eV", "formation_energy_in_r2scan_ev": -0.37, "correction_included_in_hse06_ev": 1.51, "bonds_of_the_added_Re": "O at 1.86, O at 1.88, O at 1.91, O at 1.92, O at 1.97, O at 1.98 Å", "atoms_with_most_spin": [{"atom": "Re105", "spin": 0.73}], "other_minima": [{"uncorrected_energy_over_this_in_hse06_ev": 0.19, "unpaired_electrons": 1}], "unpaired_electrons_tried_in_either_method": [1, 3], "starts": {"HSE06": 2, "r²SCAN": 12}, "largest_force_ev_per_angstrom": 0.033, "relaxed_positions_of_atoms_that_moved_over_0.15_angstrom": {"Ga7": [8.78, 9.93, 2.67], "Ga11": [4.56, 5.79, 7.84], "Ga12": [0.29, 0.94, 1.11], "Ga13": [3.76, 7.67, 2.97], "Ga14": [3.01, 10.53, 3.23], "In15": [4.8, 8.97, 8.54], "In16": [4.08, 0.93, 6.11], "In17": [5.86, 6.89, 5.13], "In18": [6.95, 4.96, 2.8], "In19": [2.21, 6.28, 5.9], "In24": [2.6, 0.23, 9.2], "In25": [8.33, 1.83, 3.53], "In27": [0.65, 7.91, 3.65], "In29": [0.04, 4.61, 3.08], "O32": [1.75, 3.55, 3.49], "O34": [2.3, 11.38, 4.76], "O40": [2.97, 2.59, 5.22], "O41": [0.73, 1.71, 6.18], "O42": [2.84, 6.28, 3.81], "O43": [5.4, 4.5, 8.97], "O44": [3.97, 10.22, 7.17], "O45": [8.67, 1.36, 7.69], "O46": [1.54, 1.06, 2.56], "O48": [3.06, 2.19, 10.31], "O50": [7.69, 11.19, 4.81], "O51": [1.07, -0.39, 0.11], "O54": [9.56, 8.98, 4.01], "O55": [5.17, 0.47, 4.46], "O56": [8.42, 3.28, 10.39], "O59": [5.75, 2.15, 6.96], "O60": [4.0, 10.11, 10.15], "O61": [4.12, 7.26, 6.41], "O62": [4.21, 9.23, 4.02], "O63": [10.3, 2.3, 4.46], "O66": [7.89, 2.73, 5.33], "O67": [10.84, 5.87, 5.09], "O69": [9.25, 0.52, 2.18], "O70": [9.21, 9.12, 1.09], "O71": [4.06, 11.4, 1.96], "O72": [1.5, 8.29, 5.56], "O76": [6.71, 2.67, 2.52], "O80": [9.76, 10.12, 6.89], "O83": [9.49, 8.63, 9.51], "O85": [4.06, 3.11, 2.2], "O87": [9.29, 4.5, 7.04], "Zn91": [7.33, 1.04, 6.29], "Zn93": [3.6, 4.35, 3.68], "Zn94": [3.31, 9.03, 5.83], "Zn96": [2.12, 3.15, 7.12], "Zn99": [5.13, 1.72, 3.09], "Zn100": [2.09, 6.03, 1.18], "Zn101": [5.57, 3.1, 0.9], "Zn102": [3.0, 1.83, 1.32], "Re105": [1.47, 1.86, 4.35]}}, {"charge": "+2", "unpaired_electrons": 2, "carriers": "on or beside the defect", "lowest_of_the_charges_tried_at_fermi_levels": "above 1.52 eV and below 1.86 eV", "formation_energy_in_r2scan_ev": 0.41, "correction_included_in_hse06_ev": 0.83, "bonds_of_the_added_Re": "O at 1.82, O at 1.85, O at 1.86, O at 2.03, O at 2.05 Å", "atoms_with_most_spin": [{"atom": "Re105", "spin": 1.45}, {"atom": "O40", "spin": 0.11, "from_the_added_atom_angstrom": 1.8, "bonds": "Re at 1.82, Zn at 2.21, In at 2.34 Å"}], "other_minima": [{"uncorrected_energy_over_this_in_hse06_ev": 0.28, "unpaired_electrons": 2}, {"uncorrected_energy_over_this_in_hse06_ev": 0.37, "unpaired_electrons": 0}], "unpaired_electrons_tried_in_either_method": [0, 2], "starts": {"HSE06": 3, "r²SCAN": 15}, "largest_force_ev_per_angstrom": 0.012, "relaxed_positions_of_atoms_that_moved_over_0.15_angstrom": {"Ga13": [3.74, 7.71, 2.94], "Ga14": [3.0, 10.56, 3.1], "In16": [4.26, 1.11, 6.15], "In20": [8.1, 1.33, 9.85], "In24": [2.66, 0.19, 9.12], "In25": [8.42, 1.79, 3.54], "In27": [0.64, 7.93, 3.64], "O34": [2.05, 10.98, 4.74], "O40": [2.75, 2.57, 5.12], "O41": [0.65, 1.67, 6.37], "O42": [3.19, 6.36, 4.11], "O45": [8.64, 1.43, 7.79], "O50": [7.59, 11.16, 4.96], "O54": [9.53, 8.93, 4.13], "O55": [5.02, 0.43, 4.42], "O56": [8.42, 3.33, 10.38], "O58": [2.11, 9.0, 2.52], "O59": [5.81, 2.31, 6.97], "O62": [4.17, 9.22, 4.04], "O66": [8.03, 2.68, 5.33], "O69": [9.65, 0.43, 2.56], "O71": [4.2, 11.13, 1.86], "O77": [5.47, 4.77, 4.39], "O80": [9.61, 10.13, 7.01], "O85": [4.49, 2.95, 2.36], "O87": [9.21, 4.54, 7.09], "Zn91": [7.4, 1.06, 6.38], "Zn93": [3.76, 4.38, 3.54], "Zn95": [8.43, 9.35, 5.72], "Zn96": [2.05, 3.18, 7.13], "Zn99": [5.36, 1.25, 2.74], "Zn103": [9.6, 2.75, 6.6]}}, {"charge": "+1", "unpaired_electrons": 3, "carriers": "on or beside the defect", "lowest_of_the_charges_tried_at_fermi_levels": "above 1.86 eV", "formation_energy_in_r2scan_ev": 1.55, "correction_included_in_hse06_ev": 0.28, "bonds_of_the_added_Re": "O at 1.93, O at 1.94, O at 2.01, O at 2.03, O at 2.05 Å", "atoms_with_most_spin": [{"atom": "Re105", "spin": 2.28}, {"atom": "O63", "spin": 0.14, "from_the_added_atom_angstrom": 1.9, "bonds": "Re at 1.94, In at 2.13, In at 2.26, Zn at 2.31 Å"}, {"atom": "O40", "spin": 0.11, "from_the_added_atom_angstrom": 1.9, "bonds": "Re at 1.93, Zn at 2.09, In at 2.27, Zn at 2.27 Å"}, {"atom": "O34", "spin": 0.11, "from_the_added_atom_angstrom": 2.0, "bonds": "Ga at 1.90, Re at 2.01, Zn at 2.16, In at 2.25 Å"}], "unpaired_electrons_tried_in_either_method": [1, 3], "starts": {"HSE06": 1, "r²SCAN": 12}, "largest_force_ev_per_angstrom": 0.024}, {"charge": "0", "unpaired_electrons": 4, "carriers": "on or beside the defect", "formation_energy_in_r2scan_ev": 3.63, "bonds_of_the_added_Re": "O at 1.99, O at 2.01, O at 2.03, O at 2.09, O at 2.33 Å", "atoms_with_most_spin": [{"atom": "Re105", "spin": 3.13}, {"atom": "O63", "spin": 0.15, "from_the_added_atom_angstrom": 2.0, "bonds": "Re at 1.99, In at 2.11, In at 2.21, Zn at 2.21 Å"}, {"atom": "O40", "spin": 0.15, "from_the_added_atom_angstrom": 2.3, "bonds": "Zn at 1.98, Zn at 2.00, In at 2.15, Re at 2.33 Å"}, {"atom": "O34", "spin": 0.12, "from_the_added_atom_angstrom": 2.0, "bonds": "Ga at 1.90, Re at 2.01, Zn at 2.09, In at 2.26 Å"}], "other_minima": [{"uncorrected_energy_over_this_in_hse06_ev": 0.1, "unpaired_electrons": 4, "carriers": "some away from the defect"}, {"uncorrected_energy_over_this_in_hse06_ev": 0.1, "unpaired_electrons": 2, "carriers": "some away from the defect"}], "unpaired_electrons_tried_in_either_method": [0, 2, 4], "starts": {"HSE06": 4, "r²SCAN": 12}, "largest_force_ev_per_angstrom": 0.01, "relaxed_positions_of_atoms_that_moved_over_0.15_angstrom": {"O63": [10.38, 2.65, 4.41], "Re105": [1.15, 1.33, 4.43]}}, {"charge": "−1", "unpaired_electrons": 3, "carriers": "some spread over the cell", "bonds_of_the_added_Re": "O at 1.99, O at 2.01, O at 2.02, O at 2.09, O at 2.32 Å", "atoms_with_most_spin": [{"atom": "Re105", "spin": 3.12}, {"atom": "O63", "spin": 0.14, "from_the_added_atom_angstrom": 2.0, "bonds": "Re at 1.99, In at 2.11, In at 2.21, Zn at 2.21 Å"}, {"atom": "O40", "spin": 0.14, "from_the_added_atom_angstrom": 2.3, "bonds": "Zn at 1.99, Zn at 2.00, In at 2.16, Re at 2.32 Å"}, {"atom": "O34", "spin": 0.12, "from_the_added_atom_angstrom": 2.0, "bonds": "Ga at 1.90, Re at 2.01, Zn at 2.08, In at 2.27 Å"}], "other_minima": [{"uncorrected_energy_over_this_in_hse06_ev": 0.03, "unpaired_electrons": 5}, {"uncorrected_energy_over_this_in_hse06_ev": 0.07, "unpaired_electrons": 3}], "unpaired_electrons_tried_in_either_method": [1, 3, 5], "starts": {"HSE06": 4, "r²SCAN": 13}, "largest_force_ev_per_angstrom": 0.034, "relaxed_positions_of_atoms_that_moved_over_0.15_angstrom": {"O63": [10.37, 2.65, 4.41], "Re105": [1.14, 1.32, 4.43]}}]}